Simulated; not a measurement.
{"formula": "NdBr2F", "space_group": "R3m", "property": "orbital make-up of the electronic states", "method": {"name": "r²SCAN+rVV10, with Löwdin's projections of the states", "program": "our DFT code", "known_error": "In our tests on 61 crystals, our DFT code and VASP agreed within 0.05 eV on a centre and 1 point on a share nine times in ten, but another choice of orbitals often changes a share by 10 to 60% of itself, and typically moves a centre by 0.1 eV, or by 0.3 for an early metal's d and 0.7 for a metal's p."}, "notes": ["Our DFT code projects the states on free atoms' orbitals, made orthogonal by Löwdin's method, and our own script averages over energy, so counts and shares are approximate.", "A shell's centre is the mean energy of the middle 80% of its filled states, over all its element's atoms, and its marks are the means around their 10% and 90% points. Its count includes its share of the bonds, so a formally empty shell has one too.", "What a shell has below the lowest energy that is counted, as in the 2s bands of N, O and F, is left out, so its count can be short.", "Energies are from the valence-band top, and states are counted down to −12 eV. A shell may have gaps between its marks, so its centre is a mean and needn't be a level. Weight in a distant band can pull a mark far out, and the centre too.", "The shares of the highest filled and the lowest empty state are means over any states that are degenerate with them. Those within 0.3 eV can differ, since a flatter band nearby can outweigh that state.", "The rest of the states lies in shells that aren't named, such as most elements' outer s, or in no orbital, as between the atoms. Most metals' empty p shells aren't projected on, so their neighbours' counts and shares take in part of that weight.", "The d shell of Nd is wide enough to take in part of the neighbours' states, so its weight in the filled states can be too high.", "These states are calculated without spin–orbit coupling, which would split Br 4p.", "The remaining notes are on the crystal's structure and ground state.", "Nd is calculated as trivalent, with its 4f electrons held in the core, so their moment and levels are left out. Its PAW file is pslibrary's, regenerated with an added f projector that was set by agreement with VASP.", "The gap in r²SCAN+rVV10 is usually too narrow, but the 4f levels that are left out, above all Pr's and Tb's, can really lie inside a wide gap, and make the real one narrower still."], "values": {"filled_shells": {"Nd 5d": {"electrons_per_atom": 1.2, "centre_eV": -2.59, "lower_mark_eV": -5.1, "upper_mark_eV": -0.8}, "Br 4p": {"electrons_per_atom": 5.4, "centre_eV": -1.17, "lower_mark_eV": -2.0, "upper_mark_eV": -0.5}, "F 2p": {"electrons_per_atom": 5.5, "centre_eV": -4.64, "lower_mark_eV": -5.2, "upper_mark_eV": -3.0}}, "shares_within_0.3_eV_of_the_valence_band_top_percent": {"Br 4p": 93, "F 2p": 5, "Nd 5d": 1, "the rest": 1}, "shares_within_0.3_eV_of_the_conduction_band_bottom_percent": {"Nd 5d": 81, "Br 4p": 5, "the rest": 15}, "shares_of_the_highest_filled_state_percent": {"Br 4p": 95, "F 2p": 4, "the rest": 1}, "shares_of_the_lowest_empty_state_percent": {"Nd 5d": 80, "Br 4p": 3, "the rest": 17}}, "structure": {"cell": {"a": 4.109, "c": 21.02}, "sites": [["Nd", "3a", 0, 0, 0], ["Br", "3a", 0, 0, 0.2405], ["Br", "3a", 0, 0, 0.4262], ["F", "3a", 0, 0, 0.6666]], "relaxed_in": "r²SCAN+rVV10", "starting_structure": "a calculated one from the Alexandria database"}, "ground_state": {"method": "r²SCAN+rVV10", "program": "our DFT code", "energy_above_hull_meV_per_atom": 0, "magnetic_order_without_4f_moments": "none"}, "notes_on_the_results": {"notes": ["The remaining notes are on the crystal's structure and ground state.", "The crystal's relaxation began in space group Cm with 4 atoms in the primitive cell, and ended within 0.03 Å of the higher symmetry of space group R3m."]}, "run_times": {"this_property": ["Our DFT code, r²SCAN+rVV10 single point with density of states (4 atoms, 196 k-points, 2,048-point k-mesh for the density of states): 24 s on 16 vCPUs (Intel Xeon)."]}}